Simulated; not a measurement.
{"material": "amorphous Zr₇₇Hf₂₃ oxynitride with 24% N", "family": "amorphous high-κ oxides", "design": {"base": "Zr", "second": "Hf", "second_percent": 23, "third": null, "third_percent": 0, "fourth": null, "fourth_percent": 0, "nitrogen": 24}, "nominal_atomic_percent": {"Hf": 8.26, "N": 15.38, "O": 48.72, "Zr": 27.64}, "method": "The learned potential PET-MAD-S 1.6 cooled 6 melts of about 102 atoms (starting temperature 3500 to 4400 K) at 77 to 290 K/ps, with its pressure corrected to DFT's, to 45% of their starting temperature, and then to 300 K in a few ps. r²SCAN+rVV10 then relaxed each glass's atoms and volume at 0 K. Springs kept the hot anions from pairing. So fast a quench leaves more disorder than a real glass has, and the composition may really crystallise or unmix. VASP then calculated the cells in r²SCAN+rVV10 at one k-point, without spin. A cell counts as relaxed if no force is over 0.15 eV/Å. A learned potential proposes how the ions follow a strain or a field, and directions in which it slides are pinned. That can leave one cell's modulus a fifth too high. The moduli are Voigt's averages, an upper bound. Neighbours are counted within 1.32 times the cation's usual distance to its three nearest anions, and their means are over the cations. The mean bond length averages each kind of bond's median. The formation energy is from the elements' crystals and molecules, whose runs had their own cutoff and k-meshes, with no correction. The electrons' responses are plain r²SCAN's. The spectrum is of independent electrons on a finer mesh, with the empty bands raised by HSE06's shift. Tauc's line is fitted where α is 30,000 to 200,000 per cm, and no gap is given where it ends well below the cells' lowest transitions. The index is at 633 nm, from ε∞ in a finite field, with that spectrum's dispersion.", "check_against_measurements": {"summary": "Against measurements on dense films and bulk glasses of oxides and oxynitrides, this method's mean error, and its root-mean-square error in a change, were: density 1% low and 5% (45 cases); Young's modulus 18% low and 21% (29 cases); index 1% high and 3% (34 cases); dielectric constant κ 3% low and 37% (76 cases); Tauc gap 13% low and 23% (31 cases, and 1 with no value). Over amorphous materials of all sorts, they were 1% high and 2% for 50 bond lengths, and 1% high and 13% for 53 coordination numbers. No formation energy or thermal conductivity was compared.", "properties": {"density": {"bar": "met", "least_change_taken_as_resolved": "12%"}, "Young's modulus": {"bar": "missed, with an error in a change of 21% (23% among films), against a bar of 11% and 64% for predicting no change", "least_change_taken_as_resolved": "26%"}, "refractive index": {"bar": "missed, with an error in a change of 4.1% among films, against a bar of 3.5% and 19% for predicting no change", "least_change_taken_as_resolved": "7%"}, "dielectric constant κ": {"bar": "missed, with an error in a change of 37% (45% among films), against a bar of 15% and 90% for predicting no change", "least_change_taken_as_resolved": "57%"}, "Tauc gap": {"bar": "missed, with an error in a change of 23%, against a bar of 9% and 39% for predicting no change", "least_change_taken_as_resolved": "26%"}, "mean bond length": {"bar": "missed, with an error in a change of 2.7% among films, against a bar of 2% and 22% for predicting no change", "least_change_taken_as_resolved": "4%"}, "mean coordination number": {"bar": "missed, with an error in a change of 13% (15% among films), against a bar of 10% and 69% for predicting no change", "least_change_taken_as_resolved": "17%"}}}, "known_limit": "In the comparison with measurements, five of nine films with much La or Zr had a calculated κ of 1.6 to 1.8 times the measured one, though two of LaLuO₃ had a third too little. So a rise in κ that comes from adding either may not be real.", "density_g_per_cm3": {"mean": 6.588, "standard_error": 0.067, "cells": 6}, "youngs_modulus_gpa": {"mean": 157.039, "standard_error": 6.205, "cells": 6}, "refractive_index": {"mean": 2.385, "standard_error": 0.01, "cells": 4}, "static_dielectric_constant": {"mean": 27.134, "standard_error": 1.156, "cells": 4}, "tauc_gap_ev": {"mean": 3.642, "standard_error": 0.028, "cells": 4}, "mean_coordination": {"mean": 6.26, "standard_error": 0.038, "cells": 6}, "mean_bond_length_angstrom": {"mean": 2.148, "standard_error": 0.002, "cells": 6}, "formation_energy_ev_per_atom": {"mean": -3.166, "standard_error": 0.01, "cells": 6}, "reuss_lower_bound_on_youngs_modulus_gpa": 141.96, "neighbours": {"Hf": {"N": {"number": 1.82, "median_distance_angstrom": 2.133}, "O": {"number": 4.3, "median_distance_angstrom": 2.12}}, "N": {"Hf": {"number": 0.968, "median_distance_angstrom": 2.133}, "Zr": {"number": 2.894, "median_distance_angstrom": 2.157}}, "O": {"Hf": {"number": 0.724, "median_distance_angstrom": 2.12}, "Zr": {"number": 2.67, "median_distance_angstrom": 2.154}}, "Zr": {"N": {"number": 1.609, "median_distance_angstrom": 2.157}, "O": {"number": 4.692, "median_distance_angstrom": 2.154}}}, "spectrum": {"note": "Near and below the gap it includes the defect states that so fast a quench leaves.", "photon_energy_ev": [2.6, 3.1, 3.6, 4.1, 4.6, 5.1, 5.6, 6.1, 6.6], "epsilon_2": [0.0, 0.0, 0.02, 0.457, 1.681, 3.142, 4.335, 5.223, 5.859]}, "notes_on_the_results": {"remarks": ["1 of the 6 melts showed Bragg peaks at first, and ended amorphous only when cooled again, faster.", "HSE06's highest filled and lowest empty levels at Γ, which may be a defect's, lie 3.66, 3.78, 3.67, 3.72 eV apart in the cells. It puts the six levels on each side of the gap 0.88 eV further apart, on average, than r²SCAN does.", "Tauc's line is fitted to the cells' mean r²SCAN spectrum of independent electrons, raised by that much, where α is 30,000 to 200,000 cm⁻¹. α first reaches 10,000 cm⁻¹ at 3.80 eV and 100,000 cm⁻¹ at 4.50 eV.", "The cells' own indices are 2.392, 2.405, 2.388, 2.357, and those cells' mean density is 6.555 g/cm³."]}, "run_times": ["melt and quench on the learned potential PET-MAD-S 1.6 (with VASP's single points, to correct its pressure), 6 runs (95 to 103 atoms): 5,321 to 11,198 s each on 4 vCPUs (AMD EPYC).", "r²SCAN+rVV10 relaxation in VASP, 6 runs (95 to 103 atoms): 570 to 773 s each on 16 vCPUs (AMD EPYC).", "r²SCAN response to a field in VASP, 4 runs (103 atoms): 1,091 to 2,856 s each on 16 vCPUs (AMD EPYC, Intel Xeon).", "r²SCAN+rVV10 force constants in VASP, 4 runs (103 atoms): 451 to 1,231 s each on 16 vCPUs (AMD EPYC, Intel Xeon).", "r²SCAN+rVV10 elastic constants in VASP, 6 runs (95 to 103 atoms): 957 to 1,666 s each on 16 vCPUs (AMD EPYC, Intel Xeon).", "HSE06 levels in VASP, 4 runs (103 atoms): 175 to 405 s each on 16 vCPUs (AMD EPYC, Intel Xeon).", "r²SCAN optical spectrum in VASP, 4 runs (103 atoms): 947 to 1,400 s each on 16 vCPUs (AMD EPYC, Intel Xeon)."]}